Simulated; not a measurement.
{"formula": "CrCoIrAl", "space_group": "F-43m", "property": "magnetic ground state among collinear orders", "method": {"name": "r²SCAN", "program": "dft", "known_error": "On metals of V to Ni other than oxides and halides in our tests, it told rightly whether a magnet has a net moment or is an antiferromagnet in 82 of 96, made strong magnets' net moments 14% too large on average, and gave moments to 13 of 22 that have no magnetic order. Its competing phases and elements may have used any of our builds. Put on one zero, their energies agreed within 0.13 meV per atom in nine of ten, but about one magnetic run in fifty ended in another state."}, "notes": ["The moments are spins alone, and a site's is that within a sphere whose radius is about 0.4 of its atom's shortest bond.", "The values with spin–orbit coupling rest on a further run, with no atom moved and the spins started along c. All the others leave it out.", "The polarisation is averaged over about 0.1 eV.", "r²SCAN puts the magnetic metals Cr, Fe and Co too low in energy beside many of their compounds, so one that has been made can seem unstable, most of all where that element is among its competing phases.", "In our tests r²SCAN made most magnetic metals' net moments too large, a few by over half. A weak moment can be several times too large, and even a large one may not be real."], "caution": "Some of these results are doubtful; see the notes after them.", "values": {"magnetic_order": "ferromagnetic", "kind_of_order_is_decided_in_this_method": false, "net_moment_μB_per_formula_unit": 3.0, "magnetisation_T": 0.69, "site_moments_μB": {"Cr": 1.9, "Co": 1.3, "Al": -0.07}, "spin_polarisation_at_fermi_level_percent": 97, "whole_band_gap_of_the_insulating_spin_eV": 1.41, "with_spin_orbit": {"sizes_of_spin_moments_μB": {"Cr": 1.92, "Co": 1.31}, "net_spin_moment_μB_per_formula_unit": 3.03}, "without_it_on_the_same_k_points": {"sizes_of_spin_moments_μB": {"Cr": 1.9, "Co": 1.3}, "net_spin_moment_μB_per_formula_unit": 3.0}, "list_of_orders": [{"order": "parallel spins", "energy_meV_per_magnetic_atom": 0}, {"order": "spins opposed in 1/4 of the Co–Cr pairs at 2.54 Å, none of the Co–Co pairs at 4.15 Å and 1/4 of the Co–Cr pairs at 4.87 Å", "energy_meV_per_magnetic_atom": 9.2}, {"order": "spins opposed in 1/4 of the Co–Cr pairs at 2.54 Å, half of the Co–Co pairs at 4.15 Å and 7/12 of the Co–Cr pairs at 4.87 Å (2.4 μB on Cr)", "energy_meV_per_magnetic_atom": 20}, {"order": "Co opposed to Cr (spins opposed in all of the Co–Cr pairs at 2.54 Å, none of the Co–Co pairs at 4.15 Å and all of the Co–Cr pairs at 4.87 Å)", "energy_meV_per_magnetic_atom": 177}]}, "structure": {"cell": {"a": 5.876}, "sites": [["Cr", "4a", 0, 0, 0], ["Co", "4c", 0.25, 0.25, 0.25], ["Ir", "4d", 0.75, 0.75, 0.75], ["Al", "4b", 0.5, 0.5, 0.5]], "relaxed_in": "r²SCAN", "starting_structure": "a calculated one from the Open Quantum Materials Database"}, "ground_state": {"method": "r²SCAN", "program": "dft", "energy_above_hull_meV_per_atom": 72}, "notes_on_the_results": {"notes": ["By their coarse meshes of k-points, the list's energies can be several meV off.", "The magnetic order is undecided, since the lowest states are too close to rank with confidence. One of them has opposed spins and no net moment, and the values are for another.", "This is the lowest state found from 15 collinear starts. The list's distances and energies, per Cr or Co atom, are from rougher runs with fewer k-points, on the structure relaxed from parallel spins. With the two compared states relaxed and with the full k-points, the best other state of short period (spins opposed in 1/4 of the Co–Cr pairs at 2.54 Å, half of Co–Co at 4.15 Å and 3/4 of Co–Cr at 4.87 Å) lies 8.2 meV per Cr or Co atom higher. An order that turns over less often, as with two layers up and two down, or unevenly, as with one spin in four, lies closer to parallel spins, at +4.0 meV per Cr or Co atom with the full k-points, but isn't counted as the best other state. At least one more order whose period is longer than the shortest in its direction lies closer too, and isn't counted either. The list leaves out further states, from +22 up.", "It is a half-metal, with its gap in the minority spin."]}}